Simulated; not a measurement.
{"formula": "CaNiAsH2", "space_group": "P6_3/mmc", "property": "plasma frequency and Fermi velocity", "method": {"name": "r²SCAN", "program": "The DFT code and BoltzTraP2 26.3.1", "known_error": "In our tests on 28 metals, its plasma frequencies missed the measured ones by 13% in the median and were mostly too high, most of all in the magnets Fe and FeSn, at 1.7 and 2.6 times the measured."}, "notes": ["BoltzTraP2 interpolated the bands from 150 irreducible k-points. The sums over the Fermi surface are at 300 K, without spin–orbit coupling. The plasma frequency is Drude's, unscreened. All electrons are taken to have one mean free path λ, which isn't calculated. Correlations that make electrons heavier are left out."], "structure": {"cell": {"a": 4.085, "c": 8.261}, "sites": [["Ca", "2a", 0, 0, 0], ["Ni", "2c", "1/3", "2/3", 0.25], ["As", "2d", "1/3", "2/3", 0.75], ["H", "4f", "1/3", "2/3", 0.0627]], "relaxed_in": "r²SCAN", "starting_structure": "a calculated one, made by putting other elements into a structure from the Materials Project or the Crystallography Open Database and relaxing it with the learned potential PET-OMat"}, "values": {"plasma_frequency_eV": 4.78, "rms_fermi_velocity_1e5_m_per_s": 7.07, "resistivity_times_mean_free_path_1e-16_ohm_m2": 15.5, "lowest_plasma_frequency_eV": 4.04, "highest_plasma_frequency_eV": 6.0, "resistivity_times_mean_free_path_along_best_axis_1e-16_ohm_m2": 11.1, "resistivity_times_mean_free_path_along_worst_axis_1e-16_ohm_m2": 19.4}, "ground_state": {"method": "r²SCAN", "program": "dft", "energy_above_hull_meV_per_atom": 0, "magnetic_order": "none"}, "notes_on_the_results": {"notes": ["The plasma frequency is 4.04 eV in the ab plane and 6.00 along c, with a root mean square of 4.78. On their own k-mesh, these sums have 0.21 states per eV and atom at the Fermi level.", "The resistivity times λ is 19.4 × 10⁻¹⁶ Ω m² in the ab plane and 11.1 along c, with a harmonic mean of 15.5."]}, "run_times": {"this_property": ["r²SCAN single point with band energies, 2 runs (10 atoms, 500 k-points): 11 s (bands at 76 k-points) and 17 s (bands at 150 k-points) on 4 vCPUs (Intel Xeon).", "r²SCAN single point with band energies (10 atoms, 500 k-points, bands at 320 k-points): 7 s on 16 vCPUs (Intel Xeon).", "BoltzTraP2, band interpolation and Boltzmann transport, 2 runs (10 atoms, 6 bands): 8 s (150 irreducible k-points) and 9 s (76 irreducible k-points) on 4 vCPUs (AMD EPYC).", "Together these used 4.9 vCPU-minutes."]}}